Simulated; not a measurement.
{"formula": "La8S", "space_group": "P-62m", "property": "magnetic moments under pressure", "method": {"name": "r²SCAN, from cells of slightly less and more volume with the shape and atoms relaxed, at 0 K", "program": "dft", "known_error": "In our tests of r²SCAN on three strongly magnetic metals, the net moment's fall with pressure was within 12% of the measured one in two of them, but three times too small in YFe₂, and in 29 crystals whose d ln m/d ln V was 1 or more, another meta-GGA found no magnetic order in half, and typically differed by a factor of two in the rest."}, "caution": "Some of these results are doubtful; see the notes after them.", "values": {"log_moment_slope_with_log_volume": 2.55, "hydrostatic_bulk_modulus_GPa": 29.1}, "structure": {"cell": {"a": 9.658, "c": 3.897}, "sites": [["La", "2c", "1/3", "2/3", 0], ["La", "3f", 0.2389, 0, 0], ["La", "3g", 0.611, 0, 0.5], ["S", "1b", 0, 0, 0.5]], "relaxed_in": "r²SCAN", "starting_structure": "a guess, made by putting other elements into a known structure and scaling its cell"}, "ground_state": {"method": "r²SCAN", "program": "dft", "energy_above_hull_meV_per_atom": 81, "magnetic_order": "antiferromagnetic"}, "notes_on_the_results": {"notes": ["With 2% less and more volume (steps of 0.02 in ln V), and the shape and atoms relaxed, in the same magnetic order, the pressure changes by +0.60 and −0.57 GPa, which is a bulk modulus of 29.1 GPa. Each 1% of volume changes a by 0.32% and c by 0.37%.", "The integral of the spin density's size, which is 0.29 μB per atom, changes by −5.26% when squeezed and by +4.93% when stretched, so d ln m/d ln V is 2.55.", "Its elastic constants didn't settle whether the structure is mechanically stable, and these results are for it with its symmetry kept.", "The remaining notes are on the crystal's structure and ground state.", "Only some starts reach its moments, and DFT often gives such a metal moments that the real one lacks, so this one's may not be real."]}, "run_times": {"this_property": ["r²SCAN relaxation in a fixed cell, 7 runs (18 atoms, 175 k-points, spin-polarised): from 36 s (1 step) to 3.9 min (2 steps) on 16 vCPUs, summing to 11 min."]}}